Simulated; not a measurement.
{"formula": "Gd5In3O", "space_group": "I4/mcm", "property": "relaxed structure and formation energy", "method": {"name": "r²SCAN", "program": "dft", "known_error": "On alloys and other crystals with few anions or none in our tests, it missed measured formation enthalpies by 0.05 eV per atom and volumes by 1.5% on average. Its competing phases and elements may have used one too. Put on one zero, their energies agreed within 0.13 meV per atom in nine of ten, but about one magnetic run in fifty ended in another state."}, "notes": ["A learned potential took the relaxation's first steps, and DFT finished it. No distortion of lower symmetry was looked for, except any that an order of spins or orbitals brings, so the crystal may be unstable against one.", "The hull is built from a list of measured and predicted phases of these elements, in the same method. Most of those were relaxed by a learned potential and then loosely by DFT, which in a few left the potential's cell as it was.", "The states at the Fermi level are averaged over about 0.1 eV.", "A label such as Gd1 counts that element's sites, in the structure's order.", "Our list of phases has no other structure of this formula, so none was compared.", "r²SCAN can choose the wrong magnetic order in a metal."], "caution": "Some of these results are doubtful; see the notes after them.", "values": {"formation_energy_eV_per_atom": -1.133, "energy_above_hull_meV_per_atom": 0, "cohesive_energy_eV_per_atom": 4.48, "band_gap_eV": 0.0, "states_at_fermi_level_per_eV_per_atom": 0.59, "unenhanced_sommerfeld_coefficient_mJ_per_K2_per_mol_of_atoms": 1.4, "density_g_per_cm3": 7.85, "volume_Å3_per_atom": 26.96, "magnetic_order": "antiferromagnetic", "kind_of_order_is_decided_in_this_method": true, "net_moment_μB_per_formula_unit": 0.0, "dimensions_of_bonding": 3, "is_polar": false, "nearest_neighbours_Å": {"Gd–O": 2.25, "In–In": 3.07, "Gd–In": 3.21}, "neighbours": {"Gd1": "6 In (4 at 3.21 and 2 at 3.59 Å) and 8 Gd at 3.83 Å", "Gd2": "1 O at 2.25 Å, 5 In (2 at 3.25, 1 at 3.34 and 2 at 3.40 Å) and 6 Gd at 3.52 to 3.83 Å", "In1": "10 Gd (8 at 3.40 and 2 at 3.59 Å)", "In2": "1 In at 3.07 Å and 8 Gd (2 at 3.21, 4 at 3.25 and 2 at 3.34 Å)", "O": "4 Gd at 2.25 Å [OGd₄ tetrahedron, angles 105 to 112°]"}, "lowest_mixture_of_other_formulas": [{"formula": "Gd2In", "space_group": "P6_3/mmc", "share_of_atoms": 0.444, "formation_energy_eV_per_atom": -0.482, "structure_is_from": "the Materials Project"}, {"formula": "GdIn", "space_group": "P4/mmm", "share_of_atoms": 0.37, "formation_energy_eV_per_atom": -0.611, "structure_is_from": "the Materials Project"}, {"formula": "Gd2O3", "space_group": "Ia-3", "share_of_atoms": 0.185, "formation_energy_eV_per_atom": -3.722, "structure_is_from": "the Materials Project"}], "energy_above_that_mixture_meV_per_atom": -3}, "structure": {"cell": {"a": 8.217, "c": 14.377}, "sites": [["Gd", "4c", 0, 0, 0], ["Gd", "16l", 0.1541, 0.6541, 0.155], ["In", "4a", 0, 0, 0.25], ["In", "8h", 0.3677, 0.8677, 0], ["O", "4b", 0, 0.5, 0.25]], "relaxed_in": "r²SCAN", "before_relaxation": {"source": "a guess, made by putting other elements into another crystal's structure, and relaxing or resizing it with learned potentials", "space_group": "I4/mcm", "cell": {"a": 8.251, "c": 14.32}, "sites": [["Gd", "4c", 0, 0, 0], ["Gd", "16l", 0.1546, 0.6546, 0.1541], ["In", "4a", 0, 0, 0.25], ["In", "8h", 0.3667, 0.8667, 0], ["O", "4b", 0, 0.5, 0.25]]}}, "notes_on_the_results": {"notes": ["The formation energy is relative to ferromagnetic hcp Gd, tetragonal In and O₂ molecules.", "The relaxed crystal is itself among the listed phases, one built by analogy with a form of Ce₅Pb₃O.", "In its magnetic order, a distortion shifts atoms by up to 0.01 Å, which is averaged out in the structure that is given."]}, "run_times": {"relaxation_and_ground_state": ["The learned potential PET-OMat, first guess at the structure, which DFT may not use (18 atoms): 11 s on 4 vCPUs (AMD EPYC).", "r²SCAN single point (18 atoms, 3×3×3 k-mesh, spin-polarised): 31 s on 4 vCPUs (AMD EPYC).", "r²SCAN single point, 70 runs (spin-polarised): from 14 s (18 atoms, 5×5×5 k-mesh, light settings) to 3.5 min (18 atoms, 200 k-points) on 16 vCPUs, summing to 71 min.", "r²SCAN relaxation, 4 runs (spin-polarised): from 44 s (18 atoms, 5×5×5 k-mesh, 5 steps) to 2.9 min (18 atoms, 75 k-points, 5 steps) on 16 vCPUs (AMD EPYC), summing to 6.2 min.", "r²SCAN single point with band energies (36 atoms, 100 k-points, bands at 45 k-points, spin-polarised): 4.3 min on 16 vCPUs (AMD EPYC).", "Together these used 22 vCPU-hours."]}}